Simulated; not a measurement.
{"material": "Zn(0001) on C(0001) (graphite structure)", "family": "metal films on covalent crystals", "design": {"metal": "Zn(0001)", "substrate": "graphite(0001)"}, "interface": "Zn(0001) on C(0001) (graphite structure)", "metal_structure": "hcp", "model": "A clean film on a clean face, at 0 K. It is strained to a common cell with at least six of its atoms to a layer, and never to a smaller one or a multiple of that, even where the two lattices match, so it usually meets the face at many different sites. The work of adhesion is the work to part them, or twice the metal's surface energy if that is less. The contact angle follows from it by the Young–Dupré equation.", "method": "r²SCAN+rVV10 with PAW at 450 eV, in the DFT code. The learned potential PET-MAD searched for the face's reconstruction and the film's placing, and DFT relaxed the lowest that it found, with the ceramic's lower half held and the film's outer layers rigid. There is no dipole correction. The ceramic's surface energy is for a slab 50 Å thick, with four times the layers of the one under the film and all its atoms free, by r²SCAN+rVV10, with its own PAW datasets and a smooth cutoff centred on 450 eV, with a dipole correction and 0.05 eV of smearing. A slab half as thick gives the same within 1%. Each material's crystal, the ceramic's surface energy, the metal's and an insulator's band edges were calculated once beforehand, and aren't among this design's timed runs. The crystals and edges are from the DFT code, and a surface energy whose method isn't given above is from the DFT code.", "check_against_measurements": {"summary": "This method failed its check. The work of adhesion was compared with published wetting, mostly read at second hand. Nearly all is of liquid drops, whose works were divided by 0.78, the median ratio of the liquids' measured tensions to the calculated surface energies. On 27 pairs, changes were 0.65 J/m² off, where 0.45 was allowed and predicting none gives 0.61, and the values were 0.7 J/m² too high on average, perhaps because the measured faces were oxidised. Changes of metal on one crystal were 0.44 off, against 0.70, and changes of crystal 0.92, against 0.36. The angle was not scored, and the height and the barrier are unchecked. Only six of the listed crystals were compared, and no film of Sb, Bi or a compound.", "properties": {}}, "caution": "Some of these results are doubtful; see the notes after them.", "work_of_adhesion_J_per_m2": 0.42, "work_to_part_J_per_m2": 0.42, "work_to_part_before_sides_relax_J_per_m2": 0.42, "work_to_part_by_PET_MAD_J_per_m2": -0.07, "given_back_as_sides_relax_J_per_m2": {"film": 0.0, "ceramic": 0.0}, "contact_angle_degrees": 106, "metal_surface_energy_J_per_m2": 0.58, "ceramic_surface_energy_mean_of_both_faces_J_per_m2": 0.22, "first_layer_above_highest_ceramic_atom_angstrom": 3.52, "first_layer_to_nearest_ceramic_atom": {"Zn–C": {"least_angstrom": 3.51, "mean_angstrom": 3.59, "film_atoms": 12, "film_atoms_near_the_least": 12, "near_means_within_angstrom": 0.35}}, "in_the_top_angstrom_of_a_cell_of_the_bare_face": "2 C", "area_angstrom2": 67.9, "film_principal_strains": [-0.0237, -0.0237], "angle_as_laid_between_film_shortest_in_plane_bond_and_face_shortest_repeat_degrees": 16.1, "k_mesh": [3, 3, 1], "structure_relaxed_by_PET_MAD": {"cell_angstrom": [[-8.593, 2.126, 0.0], [2.455, -8.505, 0.0], [0.0, 0.0, 32.703]], "elements": ["C", "C", "C", "C", "C", "C", "C", "C", "C", "C", "C", "C", "C", "C", "C", "C", "C", "C", "C", "C", "C", "C", "C", "C", "C", "C", "C", "C", "C", "C", "C", "C", "C", "C", "C", "C", "C", "C", "C", "C", "C", "C", "C", "C", "C", "C", "C", "C", "C", "C", "C", "C", "C", "C", "C", "C", "C", "C", "C", "C", "C", "C", "C", "C", "C", "C", "C", "C", "C", "C", "C", "C", "C", "C", "C", "C", "C", "C", "C", "C", "C", "C", "C", "C", "C", "C", "C", "C", "C", "C", "C", "C", "C", "C", "C", "C", "C", "C", "C", "C", "C", "C", "C", "C", "Zn", "Zn", "Zn", "Zn", "Zn", "Zn", "Zn", "Zn", "Zn", "Zn", "Zn", "Zn", "Zn", "Zn", "Zn", "Zn", "Zn", "Zn", "Zn", "Zn", "Zn", "Zn", "Zn", "Zn", "Zn", "Zn", "Zn", "Zn", "Zn", "Zn", "Zn", "Zn", "Zn", "Zn", "Zn", "Zn", "Zn", "Zn", "Zn", "Zn", "Zn", "Zn", "Zn", "Zn", "Zn", "Zn", "Zn", "Zn"], "positions_angstrom": [[-3.719, -6.396, 5.5], [-4.947, -4.269, 5.5], [-6.174, -2.143, 5.5], [-7.402, -0.017, 5.5], [-1.264, -6.396, 5.5], [-2.492, -4.269, 5.5], [-3.719, -2.143, 5.5], [-4.947, -0.017, 5.5], [1.191, -6.396, 5.5], [-0.037, -4.269, 5.5], [-1.264, -2.143, 5.5], [-2.492, -0.017, 5.5], [-0.037, -0.017, 5.5], [-2.492, -5.687, 5.5], [-3.719, -3.561, 5.5], [-4.947, -1.434, 5.5], [-6.174, 0.692, 5.5], [-0.037, -5.687, 5.5], [-1.264, -3.561, 5.5], [-2.492, -1.434, 5.5], [-3.719, 0.692, 5.5], [-6.174, -3.561, 5.5], [-7.402, -1.434, 5.5], [-0.037, -1.434, 5.5], [1.191, -7.813, 5.5], [-4.947, -5.687, 5.5], [-3.683, -6.378, 9.065], [-4.91, -4.252, 9.065], [-6.138, -2.126, 9.065], [-7.365, 0.0, 9.065], [-1.228, -6.378, 9.065], [-2.455, -4.252, 9.065], [-3.683, -2.126, 9.065], [-4.91, 0.0, 9.065], [1.228, -6.378, 9.065], [0.0, -4.252, 9.065], [-1.228, -2.126, 9.065], [-2.455, 0.0, 9.065], [0.0, 0.0, 9.065], [-3.683, -4.961, 9.065], [-4.91, -2.835, 9.065], [-6.138, -0.709, 9.065], [-7.365, 1.418, 9.065], [-1.228, -4.961, 9.065], [-2.455, -2.835, 9.065], [-3.683, -0.709, 9.065], [-2.455, -7.087, 9.065], [1.228, -4.961, 9.065], [0.0, -2.835, 9.065], [-1.228, -0.709, 9.065], [-0.0, -7.087, 9.065], [-6.138, -4.961, 9.065], [-3.67, -6.384, 12.794], [-4.898, -4.258, 12.795], [-6.125, -2.132, 12.795], [-7.353, -0.006, 12.793], [-1.215, -6.384, 12.794], [-2.443, -4.258, 12.795], [-3.67, -2.132, 12.795], [-4.898, -0.006, 12.795], [1.24, -6.384, 12.795], [0.012, -4.258, 12.795], [-1.215, -2.132, 12.794], [-2.443, -0.006, 12.793], [0.012, -0.006, 12.792], [-2.443, -5.675, 12.795], [-3.67, -3.549, 12.795], [-4.898, -1.423, 12.795], [-6.126, 0.703, 12.793], [0.012, -5.675, 12.795], [-1.215, -3.549, 12.794], [-2.443, -1.423, 12.794], [-3.67, 0.703, 12.794], [-6.125, -3.549, 12.794], [-7.353, -1.423, 12.795], [0.012, -1.423, 12.793], [1.24, -7.802, 12.793], [-4.898, -5.675, 12.793], [-3.631, -6.366, 16.318], [-4.859, -4.24, 16.318], [-6.087, -2.113, 16.317], [-7.315, 0.013, 16.317], [-1.176, -6.365, 16.317], [-2.404, -4.239, 16.315], [-3.631, -2.113, 16.316], [-4.859, 0.013, 16.317], [1.279, -6.366, 16.317], [0.051, -4.239, 16.316], [-1.177, -2.113, 16.317], [-2.404, 0.014, 16.317], [-6.086, -6.366, 16.319], [-3.631, -4.948, 16.317], [-4.859, -2.822, 16.316], [-6.087, -0.696, 16.316], [-7.314, 1.43, 16.318], [-1.176, -4.948, 16.316], [-2.404, -2.821, 16.316], [-3.631, -0.695, 16.316], [-2.404, -7.074, 16.318], [1.279, -4.948, 16.316], [0.051, -2.822, 16.316], [-1.176, -0.695, 16.318], [0.052, -7.074, 16.317], [-6.086, -4.948, 16.319], [-4.094, -9.399, 19.738], [-7.17, -3.376, 19.722], [-5.328, -5.146, 19.737], [-5.936, -7.63, 19.701], [-6.55, -10.112, 19.735], [-7.782, -5.86, 19.712], [-8.392, -8.342, 19.721], [-11.462, -2.313, 19.73], [-9.623, -4.088, 19.711], [-10.234, -6.569, 19.744], [-2.258, -11.174, 19.694], [-3.483, -6.917, 19.742], [-4.496, -7.981, 22.324], [-5.11, -10.46, 22.312], [-5.722, -3.727, 22.318], [-6.337, -6.209, 22.311], [-6.951, -8.687, 22.313], [-8.177, -4.435, 22.325], [-8.79, -6.916, 22.307], [-9.407, -9.397, 22.323], [-10.02, -2.664, 22.33], [-10.63, -5.144, 22.329], [-2.653, -9.753, 22.325], [-3.882, -5.501, 22.317], [-4.091, -9.392, 24.833], [-7.16, -3.368, 24.833], [-5.319, -5.139, 24.833], [-5.932, -7.62, 24.833], [-6.546, -10.1, 24.833], [-7.774, -5.848, 24.833], [-8.388, -8.329, 24.833], [-11.456, -2.304, 24.833], [-9.615, -4.076, 24.833], [-10.229, -6.557, 24.833], [-2.25, -11.164, 24.833], [-3.477, -6.911, 24.833], [-4.5, -7.974, 27.204], [-5.114, -10.455, 27.204], [-5.728, -3.722, 27.204], [-6.342, -6.202, 27.204], [-6.955, -8.683, 27.204], [-8.183, -4.431, 27.204], [-8.797, -6.911, 27.204], [-9.41, -9.392, 27.204], [-10.024, -2.659, 27.204], [-10.638, -5.139, 27.204], [-2.659, -9.746, 27.204], [-3.886, -5.494, 27.204]]}, "structure_relaxed_by_DFT": {"cell_angstrom": [[-8.593, 2.126, 0.0], [2.455, -8.505, 0.0], [0.0, 0.0, 32.703]], "elements": ["C", "C", "C", "C", "C", "C", "C", "C", "C", "C", "C", "C", "C", "C", "C", "C", "C", "C", "C", "C", "C", "C", "C", "C", "C", "C", "C", "C", "C", "C", "C", "C", "C", "C", "C", "C", "C", "C", "C", "C", "C", "C", "C", "C", "C", "C", "C", "C", "C", "C", "C", "C", "C", "C", "C", "C", "C", "C", "C", "C", "C", "C", "C", "C", "C", "C", "C", "C", "C", "C", "C", "C", "C", "C", "C", "C", "C", "C", "C", "C", "C", "C", "C", "C", "C", "C", "C", "C", "C", "C", "C", "C", "C", "C", "C", "C", "C", "C", "C", "C", "C", "C", "C", "C", "Zn", "Zn", "Zn", "Zn", "Zn", "Zn", "Zn", "Zn", "Zn", "Zn", "Zn", "Zn", "Zn", "Zn", "Zn", "Zn", "Zn", "Zn", "Zn", "Zn", "Zn", "Zn", "Zn", "Zn", "Zn", "Zn", "Zn", "Zn", "Zn", "Zn", "Zn", "Zn", "Zn", "Zn", "Zn", "Zn", "Zn", "Zn", "Zn", "Zn", "Zn", "Zn", "Zn", "Zn", "Zn", "Zn", "Zn", "Zn"], "positions_angstrom": [[-3.719, -6.396, 5.5], [-4.947, -4.269, 5.5], [-6.174, -2.143, 5.5], [-7.402, -0.017, 5.5], [-1.264, -6.396, 5.5], [-2.492, -4.269, 5.5], [-3.719, -2.143, 5.5], [-4.947, -0.017, 5.5], [1.191, -6.396, 5.5], [-0.037, -4.269, 5.5], [-1.264, -2.143, 5.5], [-2.492, -0.017, 5.5], [-0.037, -0.017, 5.5], [-2.492, -5.687, 5.5], [-3.719, -3.561, 5.5], [-4.947, -1.434, 5.5], [-6.174, 0.692, 5.5], [-0.037, -5.687, 5.5], [-1.264, -3.561, 5.5], [-2.492, -1.434, 5.5], [-3.719, 0.692, 5.5], [-6.174, -3.561, 5.5], [-7.402, -1.434, 5.5], [-0.037, -1.434, 5.5], [1.191, -7.813, 5.5], [-4.947, -5.687, 5.5], [-3.683, -6.378, 9.065], [-4.91, -4.252, 9.065], [-6.138, -2.126, 9.065], [-7.365, 0.0, 9.065], [-1.228, -6.378, 9.065], [-2.455, -4.252, 9.065], [-3.683, -2.126, 9.065], [-4.91, 0.0, 9.065], [1.228, -6.378, 9.065], [0.0, -4.252, 9.065], [-1.228, -2.126, 9.065], [-2.455, 0.0, 9.065], [0.0, 0.0, 9.065], [-3.683, -4.961, 9.065], [-4.91, -2.835, 9.065], [-6.138, -0.709, 9.065], [-7.365, 1.418, 9.065], [-1.228, -4.961, 9.065], [-2.455, -2.835, 9.065], [-3.683, -0.709, 9.065], [-2.455, -7.087, 9.065], [1.228, -4.961, 9.065], [0.0, -2.835, 9.065], [-1.228, -0.709, 9.065], [0.0, -7.087, 9.065], [-6.138, -4.961, 9.065], [-3.658, -6.375, 12.484], [-4.886, -4.249, 12.484], [-6.114, -2.123, 12.484], [-7.341, 0.004, 12.484], [-1.203, -6.375, 12.484], [-2.431, -4.249, 12.484], [-3.658, -2.123, 12.484], [-4.886, 0.004, 12.484], [1.252, -6.375, 12.484], [0.024, -4.249, 12.484], [-1.203, -2.123, 12.484], [-2.431, 0.004, 12.484], [0.024, 0.004, 12.484], [-2.431, -5.666, 12.484], [-3.658, -3.54, 12.484], [-4.886, -1.414, 12.484], [-6.114, 0.712, 12.484], [0.024, -5.666, 12.484], [-1.203, -3.54, 12.484], [-2.431, -1.414, 12.484], [-3.658, 0.712, 12.484], [-6.114, -3.54, 12.484], [-7.341, -1.414, 12.484], [0.024, -1.414, 12.484], [1.252, -7.792, 12.484], [-4.886, -5.666, 12.484], [-3.646, -6.374, 15.845], [-4.873, -4.247, 15.845], [-6.101, -2.121, 15.848], [-7.329, 0.005, 15.843], [-1.19, -6.373, 15.848], [-2.418, -4.247, 15.847], [-3.646, -2.12, 15.845], [-4.873, 0.005, 15.847], [1.265, -6.373, 15.844], [0.037, -4.247, 15.846], [-1.191, -2.12, 15.84], [-2.418, 0.006, 15.841], [-6.101, -6.374, 15.838], [-3.646, -4.956, 15.846], [-4.873, -2.83, 15.848], [-6.101, -0.704, 15.848], [-7.328, 1.422, 15.841], [-1.191, -4.956, 15.847], [-2.418, -2.829, 15.844], [-3.646, -0.703, 15.845], [-2.418, -7.082, 15.847], [1.264, -4.956, 15.848], [0.036, -2.83, 15.842], [-1.19, -0.703, 15.838], [0.037, -7.082, 15.845], [-6.1, -4.956, 15.843], [-4.087, -9.393, 19.378], [-7.16, -3.368, 19.37], [-5.319, -5.14, 19.373], [-5.929, -7.62, 19.373], [-6.54, -10.104, 19.37], [-7.774, -5.853, 19.391], [-8.384, -8.335, 19.395], [-11.454, -2.307, 19.36], [-9.615, -4.081, 19.356], [-10.227, -6.562, 19.349], [-2.247, -11.167, 19.347], [-3.474, -6.911, 19.386], [-4.487, -7.971, 21.846], [-5.102, -10.452, 21.884], [-5.717, -3.718, 21.838], [-6.33, -6.199, 21.877], [-6.943, -8.681, 21.845], [-8.172, -4.426, 21.839], [-8.787, -6.908, 21.854], [-9.4, -9.39, 21.855], [-10.012, -2.655, 21.851], [-10.626, -5.135, 21.862], [-2.647, -9.743, 21.847], [-3.875, -5.489, 21.866], [-4.095, -9.394, 24.262], [-7.164, -3.37, 24.262], [-5.323, -5.142, 24.262], [-5.936, -7.622, 24.262], [-6.55, -10.103, 24.262], [-7.778, -5.85, 24.262], [-8.392, -8.331, 24.262], [-11.46, -2.307, 24.262], [-9.619, -4.079, 24.262], [-10.233, -6.559, 24.262], [-2.254, -11.166, 24.262], [-3.481, -6.914, 24.262], [-4.504, -7.977, 26.632], [-5.118, -10.457, 26.632], [-5.732, -3.724, 26.632], [-6.346, -6.205, 26.632], [-6.959, -8.686, 26.632], [-8.187, -4.433, 26.632], [-8.801, -6.914, 26.632], [-9.414, -9.394, 26.632], [-10.028, -2.661, 26.632], [-10.642, -5.142, 26.632], [-2.663, -9.748, 26.632], [-3.89, -5.496, 26.632]]}, "notes_on_the_results": {"warnings": ["The film lies on a thinner slab than the surface energy is for, and wasn't tried on a thicker one.", "PET-MAD has no long-range dispersion, and widens the gaps between this crystal's layers. The lowest is held 6% too wide. DFT may have stopped before the upper ones closed, so a rise of the whole top layer isn't the film's doing, and the work to part may be a little low.", "The film lies far from the ceramic, and its relaxation tested each atom's force but not the net pull on the film. So it may lie a little high, which would make the work to part a little low."]}, "run_times": ["search of a film's placings with PET-MAD (152 atoms): 121 s on 16 vCPUs (AMD EPYC).", "r²SCAN+rVV10 relaxation of a slab, 5 runs (48 to 152 atoms): 74 to 701 s each on 16 vCPUs (AMD EPYC, Intel Xeon)."]}